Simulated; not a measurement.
{"formula": "Ba2YPd3Sb4", "space_group": "P-4m2", "property": "Bader charges", "method": {"name": "r²SCAN+rVV10, with Bader's analysis of the density", "program": "our DFT code", "known_error": "In our tests on over 100 crystals, our DFT code's and VASP's mean charges of an element differed by 0.01 e in the median, and by about 0.3 e at most, in perchlorates, where our DFT code's match a calculation with all the electrons."}, "notes": ["Sites are numbered by element in the order of the structure's list, and are given only where an element's atoms differ by 0.05 e or more.", "A Bader charge is not an oxidation state: in a salt it's usually smaller, and in an alloy it also counts how the atoms share the space.", "Our own script averages the atoms' charges, and gives any maximum of the density on a bond between two like atoms of a non-metal or metalloid to those atoms.", "Electrons between the atoms, as in an electride, count as an atom's unless the density has a maximum there.", "The values leave out spin–orbit coupling."], "values": {"mean_charges_e": {"Ba": 1.29, "Y": 1.63, "Pd": -0.69, "Sb": -0.53}, "charges_of_unlike_sites_e": {"Pd1": -0.74, "Pd2": -0.66, "Sb1": 0.02, "Sb2": 0.01, "Sb3": -1.08}, "mean_basin_volumes_Å3": {"Ba": 26.8, "Y": 17.2, "Pd": 23.8, "Sb": 30.1}}, "structure": {"cell": {"a": 4.732, "c": 11.725}, "sites": [["Ba", "2g", 0, 0.5, 0.2668], ["Y", "1a", 0, 0, 0], ["Pd", "1b", 0.5, 0.5, 0], ["Pd", "2g", 0, 0.5, 0.6122], ["Sb", "1c", 0.5, 0.5, 0.5], ["Sb", "1d", 0, 0, 0.5], ["Sb", "2g", 0, 0.5, 0.8486]], "relaxed_in": "r²SCAN+rVV10", "starting_structure": "a calculated one from the Alexandria database"}, "ground_state": {"method": "r²SCAN+rVV10", "program": "our DFT code", "energy_above_hull_meV_per_atom": 77, "magnetic_order": "none"}, "run_times": {"this_property": ["Our DFT code, r²SCAN+rVV10 single point with Bader charges (10 atoms, 384 k-points): 55 s on 4 vCPUs (AMD EPYC)."]}}